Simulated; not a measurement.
{"formula": "PdPt2Au8", "space_group": "C2/m", "property": "orbital make-up of the electronic states", "method": {"name": "r²SCAN, with Löwdin's projections of the states", "program": "our DFT code", "known_error": "In our tests on 61 crystals, our DFT code and VASP agreed within 0.05 eV on a centre and 1 point on a share nine times in ten, but another choice of orbitals often changes a share by 10 to 60% of itself, and typically moves a centre by 0.1 eV, or by 0.3 for an early metal's d and 0.7 for a metal's p."}, "notes": ["Our DFT code projects the states on free atoms' orbitals, made orthogonal by Löwdin's method, and our own script averages over energy, so counts and shares are approximate.", "A shell's centre is the mean energy of the middle 80% of its filled states, over all its element's atoms, and its marks are the means around their 10% and 90% points. Its count includes its share of the bonds, so a formally empty shell has one too.", "Energies are from the Fermi level, and states are counted down to −12 eV. A shell may have gaps between its marks, so its centre is a mean and needn't be a level. Weight in a distant band can pull a mark far out, and the centre too.", "Densities of states are of both spins, and are converged to about 5%, except beside narrow peaks and in dips. Those at the Fermi level are averaged over about 0.1 eV, so beside a steep edge they take in its tail.", "These states are calculated without spin–orbit coupling, which would split Au 5d and Pt 5d."], "caution": "Some of these results are doubtful; see the notes after them.", "structure": {"cell": {"a": 14.678, "b": 4.084, "c": 6.377, "beta": 104.66}, "sites": [["Pd", "2a", 0, 0, 0], ["Pt", "4i", 0.2722, 0, 0.3675], ["Au", "4i", 0.0919, 0, 0.4556], ["Au", "4i", 0.1823, 0, 0.9106], ["Au", "4i", 0.3635, 0, 0.815], ["Au", "4i", 0.4536, 0, 0.2688]], "relaxed_in": "r²SCAN", "starting_structure": "a calculated one from the Alexandria database"}, "values": {"filled_shells": {"Pd 4d": {"electrons_per_atom": 9.5, "centre_eV": -2.14, "lower_mark_eV": -4.9, "upper_mark_eV": -0.9}, "Pt 5d": {"electrons_per_atom": 9.2, "centre_eV": -2.5, "lower_mark_eV": -5.5, "upper_mark_eV": -0.7}, "Au 5d": {"electrons_per_atom": 9.7, "centre_eV": -4.21, "lower_mark_eV": -6.2, "upper_mark_eV": -1.8}}, "states_at_the_fermi_level_per_eV_per_atom": 0.29, "mean_states_per_eV_per_atom_in_ranges_from_the_fermi_level": {"−1.5 to 0 eV": 0.99, "−0.3 to 0 eV": 0.33, "0 to 0.3 eV": 0.29, "0 to 1.5 eV": 0.29}, "shares_at_the_fermi_level_percent": {"Pt 5d": 29, "Au 5d": 21, "Pd 4d": 9, "the rest": 42}, "states_at_the_fermi_level_per_eV_per_atom_of_its_element": {"Pd 4d": 0.27, "Pt 5d": 0.46, "Au 5d": 0.083}}, "ground_state": {"method": "r²SCAN", "program": "our DFT code", "energy_above_hull_meV_per_atom": 18, "magnetic_order": "none"}, "notes_on_the_results": {"notes": ["Within 1.5 eV of the Fermi level the density of states, per eV and atom and averaged over about 0.1 eV, is highest (1.98) at −1.00 eV. Within 1.5 eV of the Fermi level it is lowest (0.26) at +1.35 eV.", "The rest of the states lies in shells that aren't named, such as most elements' outer s, or in no orbital, as between the atoms. At the Fermi level it is so large that the named shells are a poor description. Most metals' empty p shells aren't projected on, so their neighbours' counts and shares take in part of that weight."]}, "run_times": {"this_property": ["Our DFT code, r²SCAN single point with density of states (11 atoms, 486 k-points, 3,179-point k-mesh for the density of states): 81 s on 16 vCPUs (AMD EPYC)."]}}